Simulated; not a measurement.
{"formula": "La3Al2Si4", "space_group": "C2/m", "property": "optical response and colour of a metal", "method": {"name": "r²SCAN", "program": "dft", "known_error": "In our tests on 21 metals, its reflectance near 633 nm missed the measured one by 4 percentage points in the median, but by 19 to 28 in copper, TiN and AuAl₂, and in an earlier test by 38 in VN."}, "notes": ["The spectrum is that of independent particles, without local fields or spin–orbit coupling. The free electrons' damping isn't calculated, but taken as 0.1 eV. The transitions between bands are smeared by 0.1 eV, and their lifetimes, which would smooth peaks and dips, are left out.", "A reflectance is a flat surface's at normal incidence, and the colour is that of its mirror reflection in daylight. They and ε are means over polarisations. The film is free-standing and has that mean ε, and the sunlight is AM1.5G. The sphere is far smaller than the wavelength, and a value for a range is a mean over photon energy. The dip is the lowest clear local minimum from 390 to 750 nm, and its place is only rough.", "r²SCAN misplaces the f levels of La, so the transitions from or to them are unreliable.", "The lowest plasmon is taken as the first energy at which ε₁ rises through zero with an ε₂ under 2, or under 5 if that zero is sharp. The strongest peak of energy loss can lie far higher. Over 8 eV ε₁ often grazes zero, so the plasmon can be many eV wide, and another zero could have counted. Its energy hasn't been tested against measurement."], "values": {"unscreened_plasma_energy_of_free_electrons_eV": 3.23, "least_unscreened_plasma_energy_over_polarisations_eV": 2.92, "polarisation_of_plasmon_and_onset": "in the direction in which the crystal conducts best", "lowest_plasmon_eV": 14.02, "interband_onset_eV": null, "reflectance_percent": {"450 nm": 49, "550 nm": 52, "633 nm": 54, "650 nm": 54}, "permittivity_at_633_nm": {"ε1": 2.0, "ε2": 22}, "dip_in_reflectance": {"wavelength_nm": 470, "reflectance_percent": 49}, "interband_ε2": {"0.5 eV": 57, "0.75 eV": 45, "1 eV": 30, "1.25 eV": 27, "1.5 eV": 24, "2 eV": 21, "3 eV": 18, "5 eV": 8.9}, "colour_CIELAB": {"L*": 77, "a*": 1, "b*": 3, "C*": 3}, "sunlight_absorbed_by_an_opaque_piece_percent": 44, "daylight_through_a_10_nm_film_percent": 23, "width_of_hyperbolic_range_eV": 0.0, "absorption_of_a_small_sphere_in_water_um2_per_um3": {"400 to 700 nm": 13, "700 to 1350 nm": 5.0}, "mean_interband_ε2_from_800_to_2500_nm": 35}, "structure": {"cell": {"a": 11.624, "b": 4.193, "c": 8.813, "beta": 110.85}, "sites": [["La", "2a", 0, 0, 0], ["La", "4i", 0.386, 0, 0.3112], ["Al", "4i", 0.3184, 0, 0.677], ["Si", "4i", 0.1072, 0, 0.4026], ["Si", "4i", 0.2743, 0, 0.9461]], "relaxed_in": "r²SCAN", "starting_structure": "a calculated one from the Alexandria database"}, "ground_state": {"method": "r²SCAN", "program": "dft", "energy_above_hull_meV_per_atom": 94, "magnetic_order": "none"}, "notes_on_the_results": {"notes": ["The free electrons' plasma energy is 3.23 eV (3.4 along b, 3.3 at 15° from c and 2.9 at 36° from a). The plasmon is given for light polarised in the direction in which the crystal conducts best. That polarisation's ε₁ first rises through zero at 2.47 eV, but with an ε₂ of 17 that is too damped to count as a plasmon. The lowest zero that is sharp, or has little loss, is the plasmon at 14.02 eV.", "For light polarised in the direction in which the crystal conducts best, the ε₂ of the transitions between bands is already over 1 at 0.3 eV, the lowest energy that is looked at, so no onset is given. A clear window, in which it stays under 1 just above the plasmon, is looked for only where the plasmon lies under 5 eV.", "At 633 nm, by axis, ε is −0.66 + 21i along b, 0.37 + 21i nearly perpendicular to the ab plane and 6.2 + 23i at 4° from a.", "The absorption of a small sphere of it in water has no strong, clear peak between 0.5 and 5 eV, but rises to 61 μm² per μm³ by 5 eV. The sphere's plasmon needs ε₁ near −3.5 and a small ε₂.", "From 0.91 eV to 2.68 eV, ε₁ is negative for one polarisation and positive for another, and that is the widest of several such stretches. But to count as hyperbolic it has to be larger in size than ε₂ in both, and no such range is 0.05 eV wide. Within that stretch it comes nearest at 1.00 eV, where ε is −4.8 + 35i at 4° from c and 3.3 + 21i nearly perpendicular to the bc plane.", "The remaining notes are on the crystal's structure and ground state.", "Another structure of this formula, one from Alexandria in space group C2/m too but with its atoms arranged differently, lies 59 meV per atom below the crystal."]}, "run_times": {"this_property": ["r²SCAN single point with independent-particle optics (9 atoms, 288 k-points, 123 bands, k·p interpolation between the k-points): 2.5 min on 4 vCPUs (Intel Xeon)."]}}